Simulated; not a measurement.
{"formula": "CrNbSe5", "space_group": "P2_1/m", "property": "band gap", "method": {"name": "HSE06, without phonons or spin–orbit coupling", "program": "dft", "known_error": "In our tests HSE06 left no gap in two magnets that are measured to have one of about 1 eV or more."}, "notes": ["The calculation keeps the crystal's symmetry, so it could miss a gap that needs orbitals or charges to order, or atoms to pair.", "The remaining notes are on the crystal's structure and ground state.", "Without a U, r²SCAN+rVV10 can turn an insulating sulfide or selenide with moments into a metal, as r²SCAN did GaV₄S₈ in our tests, though most such metals had no gap in HSE06 either.", "r²SCAN+rVV10 can give a metal moments that are too large, or that the real one lacks, and can choose the wrong order."], "caution": "The crystal's structure or ground state is in some doubt; see the notes after the results.", "values": {"band_gap_eV": 0.0}, "structure": {"cell": {"a": 9.15, "b": 3.539, "c": 10.467, "beta": 116.79}, "sites": [["Cr", "2e", 0.0736, 0.25, 0.3948], ["Nb", "2e", 0.7644, 0.25, 0.8619], ["Se", "2e", 0.019, 0.25, 0.1347], ["Se", "2e", 0.1394, 0.25, 0.6513], ["Se", "2e", 0.3358, 0.25, 0.0041], ["Se", "2e", 0.4758, 0.25, 0.2579], ["Se", "2e", 0.72, 0.25, 0.5856]], "relaxed_in": "r²SCAN+rVV10", "starting_structure": "a calculated one from the Materials Project"}, "ground_state": {"method": "r²SCAN+rVV10", "program": "dft", "energy_above_hull_meV_per_atom": 0, "band_gap_eV": 0.0, "magnetic_order": "ferromagnetic", "kind_of_order_is_decided_in_this_method": false}, "notes_on_the_results": {"notes": ["The valence and conduction bands overlap, by at least 0.31 eV.", "Neither spin has a gap at the Fermi level in HSE06.", "The remaining notes are on the crystal's structure and ground state.", "The magnetic order is undecided, since the lowest states are too close to rank with confidence."]}, "run_times": {"this_property": ["HSE06 single point with band energies (14 atoms, 70 k-points, bands at 9 k-points, spin-polarised): 22 min on 16 vCPUs (AMD EPYC).", "HSE06 single point with band energies (14 atoms, 70 k-points, bands at 9 k-points, spin-polarised): 8.4 min on 32 vCPUs (AMD EPYC).", "PBEsol+U single point, 6 runs (14 atoms, 12 k-points, spin-polarised): 10 to 22 s each on 4 vCPUs (AMD EPYC), summing to 96 s.", "PBEsol+U search for the lowest filling of the orbitals (14 atoms, 12 k-points, spin-polarised, light settings): 2.9 min on 4 vCPUs (AMD EPYC).", "Together these used 11 vCPU-hours."]}}